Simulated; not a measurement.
{"formula": "C18H15ClN2O2S", "space_group": "P-1", "property": "refractive index and optical absorption", "method": {"name": "r²SCAN+rVV10 by independent particles, moved to HSE06's gap, without excitons, local fields, phonons or spin–orbit coupling", "program": "dft", "known_error": "In our tests on three crystals of molecules or rare-gas atoms the refractive index was 6 to 9% too high, partly because their relaxed cells are denser than the measured ones."}, "notes": ["Local fields, which are strong in a molecule or a molecular ion, would lower the index most along its bonds, and can halve the birefringence, though they hardly changed a carbonate's.", "The onsets rest on HSE06's gap, which is too narrow in such crystals, and leave out excitons, which lower a real edge and so take back much of that error, or reverse it. In our two tests, that gap lay 0.3 and 0.4 eV above the measured edge of absorption.", "Coordinates of k are in the reciprocal axes of the conventional cell.", "The remaining notes are on the crystal's structure and ground state.", "In a crystal of molecules, the gap in r²SCAN+rVV10 was typically 35 to 45% narrower than by G₀W₀ in our tests."], "values": {"refractive_index_at_long_wavelengths": 1.81, "electronic_permittivity": 3.26, "refractive_index_at_589_nm": 1.87, "refractive_index_at_589_nm_by_polarisation": {"at 17° from b": 1.64, "at 24° from a": 1.91, "at 12° from c": 2.04}, "birefringence_at_long_wavelengths": 0.335, "birefringence_at_589_nm": 0.399, "abbe_number": 16, "onset_of_direct_absorption_at_1_per_μm_eV": 3.87, "onset_above_band_gap_eV": 0.07, "onset_of_direct_absorption_at_10_per_μm_eV": 3.9, "direct_absorption_at_589_nm_per_μm": 0, "efficiency_of_an_ideal_solar_cell_0.5_μm_thick_by_direct_absorption_percent": 0.1}, "structure": {"cell": {"a": 7.88, "b": 10.061, "c": 10.409, "alpha": 86, "beta": 83.6, "gamma": 81.45}, "sites": [["C", "2i", 0.0052, 0.2368, 0.3985], ["C", "2i", 0.0201, 0.2034, 0.2697], ["C", "2i", 0.0287, 0.5968, 0.3593], ["C", "2i", 0.0617, 0.5407, 0.24], ["C", "2i", 0.1009, 0.1057, 0.5947], ["C", "2i", 0.1152, 0.7512, 0.8035], ["C", "2i", 0.143, 0.1808, 0.4804], ["C", "2i", 0.1436, 0.6771, 0.5537], ["C", "2i", 0.166, 0.6208, 0.4244], ["C", "2i", 0.224, 0.0641, 0.6794], ["C", "2i", 0.2314, 0.5061, 0.1872], ["C", "2i", 0.2629, 0.6747, 0.7474], ["C", "2i", 0.2742, 0.4361, 0.0633], ["C", "2i", 0.312, 0.207, 0.448], ["C", "2i", 0.3321, 0.5828, 0.3632], ["C", "2i", 0.3897, 0.097, 0.6488], ["C", "2i", 0.4361, 0.1657, 0.5329], ["C", "2i", 0.4644, 0.1778, 0.8817], ["H", "2i", 0.0299, 0.9156, 0.3814], ["H", "2i", 0.0439, 0.4797, 0.8104], ["H", "2i", 0.1032, 0.3821, 0.5979], ["H", "2i", 0.134, 0.1394, 0.2298], ["H", "2i", 0.1582, 0.4224, 0.0205], ["H", "2i", 0.1919, 0.008, 0.7694], ["H", "2i", 0.3458, 0.2633, 0.3586], ["H", "2i", 0.3476, 0.3368, 0.0821], ["H", "2i", 0.3549, 0.4913, 0.993], ["H", "2i", 0.3739, 0.6404, 0.8004], ["H", "2i", 0.3326, 0.166, 0.9195], ["H", "2i", 0.4438, 0.5963, 0.4105], ["H", "2i", 0.4515, 0.8439, 0.0408], ["H", "2i", 0.433, 0.813, 0.4902], ["H", "2i", 0.4727, 0.278, 0.8363], ["O", "2i", 0.2931, 0.9178, 0.2929], ["O", "2i", 0.4801, 0.075, 0.1752], ["N", "2i", 0.2737, 0.637, 0.6268], ["N", "2i", 0.3648, 0.5279, 0.2487], ["S", "2i", 0.4617, 0.9426, 0.2347], ["Cl", "2i", 0.1029, 0.7913, 0.9643]], "relaxed_in": "r²SCAN+rVV10", "starting_structure": "a measured one from the Crystallography Open Database"}, "ground_state": {"method": "r²SCAN+rVV10", "program": "dft", "energy_above_hull_meV_per_atom": 258, "magnetic_order": "none"}, "notes_on_the_results": {"notes": ["Every transition is moved up by 0.71 eV, which makes the least direct gap 3.87 eV, as in HSE06. The band gap in HSE06 is 3.81 eV, and without phonons nothing is absorbed between the two.", "The transition across r²SCAN+rVV10's least direct gap, at a point near k = (0.17, 0.34, 0.02), is weak: its Kane energy 2|p|²/m is 0.10 eV, as a mean over polarisations. The first transition at that point whose mean Kane energy is 1 eV or more lies 0.26 eV higher. But absorption is strong just above that gap, so the transition across the least direct gap doesn't describe the edge.", "Some polarisation reaches 1 per μm at 3.87 eV, and at 4.25 eV all of them do, a spread of 0.37 eV. The first polarisation lies at 54° from c and the last at 30° from b, 86° apart.", "Up to 11 eV, the mean ε₂, smoothed by 0.1 eV, has peaks of 3.1 at 4.3 eV, 3.0 at 5.2 eV and 2.7 at 6.0 eV.", "The remaining notes are on the crystal's structure and ground state.", "Its volume ends 6% smaller than in the measured structure from which it began. The calculation leaves out thermal and zero-point expansion."]}, "run_times": {"this_property": ["HSE06 single point with band energies (78 atoms, 8 k-points, bands at 6 k-points): 48 s on 32 vCPUs (Intel Xeon).", "r²SCAN+rVV10 single point with independent-particle optics (78 atoms, 24 k-points, 315 bands, k·p interpolation between the k-points): 1.7 min on 16 vCPUs (Intel Xeon).", "r²SCAN+rVV10 single point with independent-particle optics (78 atoms, 24 k-points, 1 k-point for the optics, 110 empty bands): 90 s on 16 vCPUs (Intel Xeon).", "Together these used 76 vCPU-minutes."]}}